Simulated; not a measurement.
{"material": "LiAg", "space_group": "Pm-3m (221)", "method": "Plane-wave PAW DFT in our DFT code, on a perfect, fully ordered crystal, which may really be disordered, or stable only at another pressure or temperature. The main method, r²SCAN, relaxed it at 0 K within its space group, and searched its primitive cell for a lower electronic or magnetic state. Its Fermi surface is in r²SCAN, PBEsol, LAK (the meta-GGA of Lebeda, Aschebrock and Kümmel), HSE06 and r²SCAN with spin–orbit coupling, all from that structure and any moments, with no further search. Spin–orbit coupling is left out unless it's named. The interpolated bands were cut into sheets at a row of energies, for a thermal mean at 295 K, and Chambers's formula was summed over the electrons' semiclassical orbits on them, without magnetic breakdown. Except in any section on phonons, the scattering isn't calculated. Every state is assumed to have either the same mean free path λ or the same relaxation time, whose size then cancels from the weak-field Hall coefficient.", "definitions": "The Hall tensor R is that of E = (R B) × J, and is negative for electrons. Its mean is a third of its trace. The Hall density is 1/|eR|, from that mean, and counts the carriers only for a single round pocket. ρλ is the resistivity times an equal path, and its mean is that of the mean conductivity. The Hall mobility is the size of the mean R over the mean resistivity, so in an anisotropic metal it mixes directions. It's left out where the anisotropy is extreme, or puts it above the mobility for every choice of axes. The ballistic conductance is per area of the named plane. x lies along a, y in the plane of a and b, and z at right angles to both.", "tests": "Our tests, as shares of a Hall tensor's largest component (or of 0.5e-10 m³/C, if that is more), for assumed scattering: in the main method, finer meshes and sheets moved about 4,000 metals' tensors at 0 K by a median 0.3%, about one in 100 by over 10%, and the worst by 56%. Our own sum over the triangles stands in for the orbits where the usual sheets failed, where ρλ differs over tenfold between directions, or where the tensors at 0 and 295 K lie very far apart. In PBEsol, VASP with BoltzTraP2 repeated 131 cells of up to 8 atoms within a median 2.5% for equal paths and 5% for equal times, though a tenth were over about 20% off, and the worst 73%. The finer settings moved the mean transverse magnetoresistance at 100 T nm by a median 0.3% of itself and up to 20%, where it's over 0.001%. HSE06's k-mesh is twice as coarse as the others', and neither it nor the phonons' meshes were tested.", "lab_check": "Our Hall coefficients missed their lab check, which was fixed beforehand for equal paths. In 15 nonmagnetic compounds at room temperature, two of them silicides and none an aluminide, the main method's differed from the measured ones by a median 59%, with one sign wrong, and 5 of 14 elements' signs were wrong too. For equal times the compounds' differed by 57%, with no sign wrong. With the phonons' own scattering they differed by 39%, with no sign wrong, in the 14 that gave a value. Most of the measurements are of films or were read off figures, and three doubtful ones were left out. Other studies of three of our worst misses, which we looked for only afterwards, differ from those used by up to tenfold and lie nearer to ours, so these figures may overstate our errors up to twofold.", "series": ["Crystals in Pm-3m with 1 Ag and 1 X in the primitive cell: Hall coefficients", "Crystals in Pm-3m with 1 Li and 1 X in the primitive cell: Hall coefficients"], "with_the_phonons'_scattering": {"method": "The linearised Boltzmann equation was solved at 295 K, at each functional's own 0 K lattice and without spin–orbit coupling, with harmonic phonons and their couplings from density-functional perturbation theory. It leaves out thermal expansion, anharmonicity, defects and all other scattering. The mean free path is ρλ over the resistivity, averaged over three axes.", "by_method": {"r²SCAN": {"Hall_coefficient_1e-10_m3_C": -0.687, "resistivity_uohm_cm": 7.54, "mean_free_path_nm": 12.9, "Hall_mobility_cm2_V_s": 9.1, "cell_lengths_A": [3.144, 3.144, 3.144]}, "PBEsol": {"Hall_coefficient_1e-10_m3_C": -0.639, "resistivity_uohm_cm": 7.14, "mean_free_path_nm": 13.1, "Hall_mobility_cm2_V_s": 8.9, "cell_lengths_A": [3.109, 3.109, 3.109]}, "RPBE": {"Hall_coefficient_1e-10_m3_C": -0.781, "resistivity_uohm_cm": 7.35, "mean_free_path_nm": 14.5, "Hall_mobility_cm2_V_s": 11.0, "cell_lengths_A": [3.24, 3.24, 3.24]}}, "the_resistivity's_lab_check": "This method missed its lab check. At room temperature the main method differed from the measured phonon-limited resistivities of 10 compounds by a factor of 1.6 on average (7 too low). Studies of one compound can differ by 70%. It differed from 16 less certain values, most of which include defects' resistance, by a factor of 1.9 on average (15 too low)."}, "Hall_coefficient_at_295_K_for_assumed_scattering_1e-10_m3_C": {"r²SCAN": {"equal_mean_free_paths": -1.21, "equal_relaxation_times": -0.67}, "PBEsol": {"equal_mean_free_paths": -1.24, "equal_relaxation_times": -0.666}, "LAK": {"equal_mean_free_paths": -1.2, "equal_relaxation_times": -0.684}, "HSE06": {"equal_mean_free_paths": -1.18, "equal_relaxation_times": -0.672}, "r²SCAN with spin–orbit coupling": {"equal_mean_free_paths": -1.19, "equal_relaxation_times": -0.719}}, "its_mean_for_equal_paths": {"sign": "All 5 methods with a value have it negative, though they share that assumption.", "range_across_methods_1e-10_m3_C": 0.06, "as_percent_of_their_mean_size": 5.0}, "from_that_mean": {"r²SCAN": {"sign": "as of electrons", "Hall_density_1e22_per_cm3": 5.14, "Hall_density_per_atom": 0.799, "Hall_mobility_for_each_nm_of_path_cm2_V_s": 1.25}, "PBEsol": {"sign": "as of electrons", "Hall_density_1e22_per_cm3": 5.03, "Hall_density_per_atom": 0.781, "Hall_mobility_for_each_nm_of_path_cm2_V_s": 1.28}, "LAK": {"sign": "as of electrons", "Hall_density_1e22_per_cm3": 5.19, "Hall_density_per_atom": 0.807, "Hall_mobility_for_each_nm_of_path_cm2_V_s": 1.26}, "HSE06": {"sign": "as of electrons", "Hall_density_1e22_per_cm3": 5.28, "Hall_density_per_atom": 0.82, "Hall_mobility_for_each_nm_of_path_cm2_V_s": 1.23}, "r²SCAN with spin–orbit coupling": {"sign": "as of electrons", "Hall_density_1e22_per_cm3": 5.23, "Hall_density_per_atom": 0.813, "Hall_mobility_for_each_nm_of_path_cm2_V_s": 1.21}}, "by_band_in_r²SCAN_for_equal_paths": {"about": "The bands near the Fermi level, upwards in energy, but for those with next to no part. Two that a screw axis sticks together on a face of the zone count as one.", "bands": [{"percent_of_the_conductivity": 37.3, "part_of_the_mean_Hall_coefficient_1e-10_m3_C": 0.921}, {"percent_of_the_conductivity": 62.7, "part_of_the_mean_Hall_coefficient_1e-10_m3_C": -2.13}]}, "magnetoresistance": {"about": "The rise of the resistivity in a field, in % and to no finer than 0.001, for equal paths. It depends only on the field times the path. A mean is over fields and currents along x, y and z. These values have no lab check.", "transverse_mean": {"r²SCAN": {"100 T nm": 0.77, "1000 T nm": 25.0}, "PBEsol": {"100 T nm": 0.81, "1000 T nm": 26.0}, "LAK": {"100 T nm": 0.78, "1000 T nm": 25.0}, "HSE06": {"100 T nm": 0.75, "1000 T nm": 25.0}, "r²SCAN with spin–orbit coupling": {"100 T nm": 0.73, "1000 T nm": 25.0}}, "longitudinal_mean": {"r²SCAN": {"100 T nm": 0.09, "1000 T nm": 1.2}, "PBEsol": {"100 T nm": 0.096, "1000 T nm": 1.3}, "LAK": {"100 T nm": 0.09, "1000 T nm": 1.2}, "HSE06": {"100 T nm": 0.085, "1000 T nm": 1.2}, "r²SCAN with spin–orbit coupling": {"100 T nm": 0.086, "1000 T nm": 1.2}}}, "Fermi_surface": {"r²SCAN": {"rho_lambda_1e-16_ohm_m2": 9.73, "mean_speed_1e5_m_s": 11.9, "ballistic_conductance_1e15_S_m2": {"(001)": 0.768, "(110)": 0.744, "(111)": 0.803}}, "PBEsol": {"rho_lambda_1e-16_ohm_m2": 9.71, "mean_speed_1e5_m_s": 11.2, "ballistic_conductance_1e15_S_m2": {"(001)": 0.769, "(110)": 0.745, "(111)": 0.806}}, "LAK": {"rho_lambda_1e-16_ohm_m2": 9.52, "mean_speed_1e5_m_s": 11.9, "ballistic_conductance_1e15_S_m2": {"(001)": 0.787, "(110)": 0.759, "(111)": 0.821}}, "HSE06": {"rho_lambda_1e-16_ohm_m2": 9.6, "mean_speed_1e5_m_s": 12.9, "ballistic_conductance_1e15_S_m2": {"(001)": 0.78, "(110)": 0.754, "(111)": 0.813}}, "r²SCAN with spin–orbit coupling": {"rho_lambda_1e-16_ohm_m2": 9.87, "mean_speed_1e5_m_s": 11.9, "ballistic_conductance_1e15_S_m2": {"(001)": 0.758, "(110)": 0.733, "(111)": 0.793}}}, "at_0_K": {"Hall_coefficient_1e-10_m3_C": {"r²SCAN": {"equal_mean_free_paths": -1.21, "equal_relaxation_times": -0.67}}, "largest_change_of_a_component_with_finer_meshes_and_sheets_in_r²SCAN": {"equal_mean_free_paths": {"1e-10_m3_C": 0.0, "percent_of_the_largest_component": 0.0}, "equal_relaxation_times": {"1e-10_m3_C": 0.001, "percent_of_the_largest_component": 0.1}}}, "copper_calculated_likewise": {"Hall_coefficient_at_295_K_1e-10_m3_C": {"with_the_phonons'_scattering": {"r²SCAN": -0.399, "PBEsol": -0.389, "RPBE": -0.477}, "equal_mean_free_paths": {"r²SCAN": -0.357, "PBEsol": -0.358, "LAK": -0.35, "HSE06": -0.375}, "equal_relaxation_times": {"r²SCAN": -0.452, "PBEsol": -0.453, "LAK": -0.444, "HSE06": -0.472}}, "transverse_magnetoresistance_at_100_T_nm_percent": {"r²SCAN": 0.027, "PBEsol": 0.027, "LAK": 0.027, "HSE06": 0.028}}, "structure_in_r²SCAN": {"conventional_cell": {"lengths_A": [3.1441, 3.1441, 3.1441], "angles_deg": [90.0, 90.0, 90.0]}, "primitive_vectors_A": [[3.1441, 0.0, 0.0], [0.0, 3.1441, 0.0], [0.0, 0.0, 3.1441]], "fractional_sites": [["Li", 0.0, 0.0, 0.0], ["Ag", 0.5, 0.5, 0.5]]}, "run_times": ["r²SCAN relaxation of the crystal, with a search for lower electronic states, in our DFT code (2 atoms): 18 s on 32 vCPUs (Intel Xeon).", "r²SCAN Fermi sheets at 295 K, with their orbits in a magnetic field, in our DFT code (2 atoms): 72 s on 16 vCPUs (Intel Xeon).", "r²SCAN Fermi sheets at 0 K, with their orbits in a magnetic field, in our DFT code, 2 runs (2 atoms): 12 to 40 s each on 16 vCPUs (Intel Xeon).", "PBEsol Fermi sheets at 295 K, with their orbits in a magnetic field, in our DFT code (2 atoms): 36 s on 16 vCPUs (Intel Xeon).", "LAK Fermi sheets at 295 K, with their orbits in a magnetic field, in our DFT code (2 atoms): 58 s on 16 vCPUs (Intel Xeon).", "HSE06 Fermi sheets at 295 K, with their orbits in a magnetic field, in our DFT code (2 atoms): 65 s on 16 vCPUs (Intel Xeon).", "r²SCAN with spin–orbit coupling Fermi sheets at 295 K, with their orbits in a magnetic field, in our DFT code (2 atoms): 96 s on 16 vCPUs (AMD EPYC).", "r²SCAN phonons and their Hall coefficient, in our DFT code (2 atoms): 121 s on 32 vCPUs (AMD EPYC).", "PBEsol relaxation of the crystal, with a search for lower electronic states, in our DFT code (2 atoms): 12 s on 32 vCPUs (AMD EPYC).", "PBEsol phonons and their Hall coefficient, in our DFT code (2 atoms): 185 s on 32 vCPUs (Intel Xeon).", "RPBE relaxation of the crystal, with a search for lower electronic states, in our DFT code (2 atoms): 9 s on 32 vCPUs (AMD EPYC).", "RPBE phonons and their Hall coefficient, in our DFT code (2 atoms): 76 s on 32 vCPUs (AMD EPYC)."]}